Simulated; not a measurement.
{"formula": "LiBi2PdO6", "space_group": "R3", "property": "refractive index and optical absorption", "method": {"name": "r²SCAN by independent particles, moved to HSE06's gap, without excitons, local fields, phonons or spin–orbit coupling", "program": "dft", "known_error": "We have no test on magnets, and in our tests on 54 other crystals with direct gaps over 1.2 eV, it missed the refractive index measured below the gap by 3% on average."}, "notes": ["The onsets share the error of HSE06's gap. We have no test on such magnets, and in our tests on 44 magnetic insulators of 3d metals HSE06 missed the measured gap by 0.7 eV on average.", "The remaining notes are on the crystal's structure and ground state.", "r²SCAN can choose the wrong magnetic order, or give one to a crystal that really has none."], "caution": "Some of these results are doubtful; see the notes after them.", "values": {"refractive_index_at_long_wavelengths": 3.06, "electronic_permittivity": 9.35, "refractive_index_at_589_nm": 3.05, "refractive_index_at_589_nm_by_polarisation": {"across c": 3.23, "along c": 2.66}, "birefringence_at_long_wavelengths": 0.153, "birefringence_at_589_nm": 0.571, "abbe_number": null, "onset_of_direct_absorption_at_1_per_μm_eV": 1.22, "onset_above_band_gap_eV": 0.06, "onset_of_direct_absorption_at_10_per_μm_eV": 1.23, "direct_absorption_at_589_nm_per_μm": 0.056, "efficiency_of_an_ideal_solar_cell_0.5_μm_thick_by_direct_absorption_percent": 25.9}, "structure": {"cell": {"a": 5.553, "c": 14.082}, "sites": [["Li", "3a", 0, 0, 0], ["Bi", "3a", 0, 0, 0.2227], ["Bi", "3a", 0, 0, 0.7359], ["Pd", "3a", 0, 0, 0.5207], ["O", "9b", 0.007, 0.417, 0.7802], ["O", "9b", 0.0299, 0.6172, 0.2746]], "relaxed_in": "r²SCAN", "starting_structure": "a calculated one from the Alexandria database"}, "ground_state": {"method": "r²SCAN", "program": "dft", "energy_above_hull_meV_per_atom": 59, "magnetic_order": "antiferromagnetic"}, "notes_on_the_results": {"notes": ["Every transition is moved up by 0.75 eV, which makes the least direct gap 1.22 eV, as in HSE06. The band gap in HSE06 is 1.16 eV, and without phonons nothing is absorbed between the two.", "The transition across r²SCAN's least direct gap is weak: its Kane energy 2|p|²/m is 0.03 eV, as a mean over polarisations (0.00 across c and 0.09 along c). No transition at that point up to 3.0 eV higher has a mean Kane energy of 1 eV. But absorption is strong just above that gap, so the transition across the least direct gap doesn't describe the edge.", "Up to 8 eV, the mean ε₂, smoothed by 0.1 eV, has peaks of 11 at 1.3 eV, 5.2 at 3.1 eV, 9.5 at 5.0 eV and 6.5 at 7.0 eV.", "Light of 589 nm lies above the direct gap, so the index there is the real part of a complex one, which we haven't tested and which can change fast with the wavelength. The mean index rises by 0.4208 from 656 to 486 nm, for an Abbe number of 4.9, which doesn't count, since the crystal absorbs at or near those wavelengths.", "Sunlight (AM1.5G) offers 42.1 mA/cm² above the band gap of 1.16 eV, of which a film 500 nm thick on a mirror, with no reflection at its front, absorbs 32.8 by direct transitions. With only the radiative loss of a perfect absorber with that gap, a film's efficiency would be 25.9%. That is as uncertain as the absorption near the edge.", "The shift exceeds the gap that it corrects, so the strength of the absorption near the edge is uncertain. Where that absorption is strong, the index is uncertain too, even at long wavelengths. In a magnet one shift for all transitions is crude, and those within an ion's own shell, which colour many such crystals, are missing. If p, d or f levels of Bi form a band edge, spin–orbit coupling mixes them, which can brighten a weak or forbidden transition, though not one that parity forbids.", "The remaining notes are on the crystal's structure and ground state.", "In r²SCAN, a gap as narrow as this crystal's is often half the real one, or less."]}, "run_times": {"this_property": ["HSE06 single point with band energies (20 atoms, 32 k-points, bands at 2 k-points, spin-polarised): 2.2 min on 16 vCPUs (Intel Xeon).", "r²SCAN single point with independent-particle optics (20 atoms, 392 k-points, 154 bands, k·p interpolation between the k-points, spin-polarised): 2.5 min on 16 vCPUs (Intel Xeon).", "r²SCAN single point with independent-particle optics (20 atoms, 392 k-points, 1 k-point for the optics, 34 empty bands, spin-polarised): 1.9 min on 16 vCPUs (Intel Xeon).", "Together these used 1.7 vCPU-hours."]}}